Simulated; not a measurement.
{"material": "amorphous Si₉₅Ca₅ oxide", "nominal_atomic_percent": {"Ca": 1.69, "O": 66.1, "Si": 32.2}, "how_its_cells_were_made": "The learned potential PET-MAD-S 1.6 cooled 6 melts of about 100 atoms (starting temperature 4200 to 4500 K) at 93 to 99 K/ps, with its pressure corrected to DFT's, to 45% of their starting temperature, and then to 300 K in a few ps. VASP, in r²SCAN+rVV10 without spin, then relaxed each glass's atoms and volume at 0 K. Springs kept the hot anions from pairing. So fast a quench leaves more disorder than a real glass has, and the composition may really crystallise or unmix.", "cell": "Number 3 of 6. One cell's values scatter about the glass's.", "atoms_in_the_cell": {"Ca": 2, "O": 66, "Si": 32}, "structure": {"method": "A learned potential's quench, last relaxed in r²SCAN+rVV10 by our DFT code.", "cubic_cell_side_angstrom": 11.388, "positions_angstrom": {"Ca": [[7.77, 10.38, 7.12], [7.56, 7.11, 7.61]], "O": [[8.24, 8.38, 5.89], [4.96, 7.16, 0.67], [0.27, 8.76, 0.67], [9.37, 5.61, 1.76], [1.54, 4.03, 10.03], [0.58, 1.68, 10.26], [8.85, 6.93, 10.07], [1.82, 2.32, 8.05], [1.23, 9.28, 3.11], [6.77, 8.56, 10.79], [2.12, 5.3, 6.9], [2.58, 7.88, 1.44], [3.5, 5.55, 2.13], [3.26, 8.98, 7.88], [2.11, 10.93, 10.91], [0.95, 6.37, 9.11], [11.35, 2.16, 3.81], [6.92, 2.63, 9.5], [3.78, 10.1, 3.18], [0.27, 5.78, 0.19], [8.13, 6.63, 3.88], [9.33, 3.48, 6.23], [9.13, 9.1, 3.5], [4.06, 0.64, 9.62], [5.68, 7.87, 8.29], [2.42, 9.56, 5.41], [8.18, 1.09, 6.8], [7.39, 2.22, 4.57], [7.11, 5.15, 10.41], [4.7, 3.35, 2.78], [0.68, 1.0, 6.11], [8.8, 4.99, 8.38], [1.02, 11.23, 8.46], [5.78, 0.35, 3.14], [5.9, 9.4, 1.81], [7.02, 2.29, 2.01], [3.66, 4.8, 4.7], [0.27, 6.94, 2.52], [5.5, 3.62, 0.32], [1.17, 7.74, 6.93], [1.62, 6.42, 4.58], [4.29, 9.5, 10.16], [10.59, 11.12, 4.38], [2.84, 6.05, 10.98], [10.92, 5.55, 7.02], [7.42, 7.3, 1.51], [11.15, 4.77, 3.95], [6.89, 3.48, 6.84], [10.85, 3.34, 8.46], [5.26, 1.69, 7.53], [2.01, 3.59, 3.01], [4.37, 11.25, 0.82], [10.44, 7.23, 4.83], [11.11, 3.63, 1.61], [10.32, 10.73, 1.77], [1.8, 0.26, 3.91], [6.84, 4.88, 2.32], [3.6, 7.24, 5.93], [5.37, 10.48, 7.94], [10.9, 10.75, 10.56], [8.34, 0.23, 3.15], [8.36, 9.05, 8.75], [3.16, 0.34, 7.06], [5.16, 4.08, 8.92], [9.13, 9.15, 0.04], [9.62, 4.42, 10.86]], "Si": [[6.06, 2.94, 8.11], [6.22, 8.14, 0.85], [6.03, 3.56, 1.86], [0.84, 0.09, 10.06], [4.72, 9.06, 8.61], [8.96, 7.88, 4.56], [7.13, 1.27, 3.27], [1.09, 8.2, 1.93], [9.59, 10.62, 3.2], [3.72, 10.9, 10.76], [0.12, 6.35, 4.01], [8.64, 5.35, 9.98], [4.97, 10.65, 2.23], [0.83, 2.87, 9.2], [4.44, 0.44, 8.05], [0.39, 3.54, 3.09], [6.12, 3.88, 10.25], [1.67, 0.86, 7.37], [10.45, 4.88, 0.81], [7.99, 2.48, 6.09], [0.41, 0.8, 4.54], [3.48, 6.65, 0.95], [9.99, 4.27, 7.47], [3.45, 4.31, 3.15], [8.29, 8.49, 10.23], [10.5, 9.85, 0.43], [7.94, 6.07, 2.38], [2.81, 5.88, 5.53], [2.62, 8.41, 6.53], [1.4, 5.58, 10.44], [0.92, 6.25, 7.51], [2.35, 10.13, 3.9]]}}, "density": {"method": "The volume that VASP's r²SCAN+rVV10 gave after the learned potential's quench.", "known_error": "It was 4% from the measured density (root mean square) in 45 oxide glasses and dense films.", "g_per_cm3": 2.29}, "thermal_conductivity": {"method": "Calculated by the harmonic theory of Allen and Feldman, in r²SCAN+rVV10 without spin, by our plane-wave PAW DFT code. That relaxed the cell's atoms again at its volume, to 0.003 eV/Å, and found its force constants by perturbation theory, at 500 eV and Γ. They were interpolated to 4×4×4 wavevectors, with the long-ranged forces of the Born charges. A mode's diffusivity sums its couplings to the others by the heat flux, and we gave that sum's delta function a Gaussian's standard deviation of 1.5 meV, which is four spacings of the lower half of the modes. The modes have Bose–Einstein statistics, and the structure is frozen at every temperature. Anharmonicity, the long free paths of sound waves, any electrons' heat and a film's interfaces are left out.", "known_error": "It usually reads low, and it failed its check on films. For about 55 bulk oxide glasses at room temperature, it gave a median 0.8 of the measured value, and 0.65 to 1.1 for eight in ten. About a quarter of those were measured as diffusivities, which we multiplied by our own heat capacities. For 19 oxide and nitride films the median was 0.8 too, but that range was 0.5 to 1.6, and it predicted the changes between one laboratory's films no better than assuming none. In–Zn and In–Ga–Zn oxides read 0.45 to 0.75, and no oxide of Hf or Zr could be checked. Other temperatures are nearly unchecked, and the cold values can be much lower still, as Si₃N₄'s was at 100 K.", "at_300_k_w_per_m_k": 0.948, "along_x_y_and_z_at_300_k_w_per_m_k": [0.927, 0.902, 1.02], "by_temperature_w_per_m_k": {"100 K": 0.475, "150 K": 0.658, "200 K": 0.786, "250 K": 0.879, "300 K": 0.948, "400 K": 1.04, "500 K": 1.1, "600 K": 1.14}}, "dielectric_response": {"method": "Perturbation theory in r²SCAN+rVV10 by our DFT code, on a shifted 2×2×2 mesh, with the ions' part from the harmonic modes at Γ. One soft mode can dominate that part in a cell.", "known_error": "These weren't themselves checked against measurements. In 356 oxide cells both constants were a median 2% above those of a method in VASP, whose static constant erred by about 25% against measured oxides. That one was 1.6 to 1.8 times too high for five of nine films with much La or Zr, and only 0.4 to 0.6 of the four highest measured constants, those of Nb₂O₅, SrTa₂O₆, LaLuO₃ and a bismuth borate.", "electronic_dielectric_constant": 2.2, "static_dielectric_constant": 4.16, "mean_born_charges_e": {"Ca": 2.3, "O": -1.62, "Si": 3.2}}, "run_times": ["r²SCAN+rVV10 relaxation, perturbation theory with a field and Allen–Feldman sums in our DFT code (100 atoms): 490 s on 16 vCPUs (AMD EPYC)."]}